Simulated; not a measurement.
{"formula": "LiBaHoS3", "space_group": "Cmcm", "property": "refractive index and optical absorption", "method": {"name": "r²SCAN by independent particles, moved to HSE06's gap, without excitons, local fields, phonons or spin–orbit coupling", "program": "our DFT code", "known_error": "We have no test with 4f electrons held in the core, and in our tests on 54 other crystals with direct gaps over 1.2 eV, it missed the refractive index measured below the gap by 3% on average."}, "notes": ["The 4f electrons of Ho are held in the core, so every transition from or to them is missing, and the real crystal can absorb light below these onsets.", "The onsets share the error of HSE06's gap. In our tests on six semiconductors with 4f electrons in the core, HSE06's gap was narrower than the measured one, mostly an edge of absorption, by 0.35 eV on average and by up to 0.6.", "Coordinates of k are in the reciprocal axes of the conventional cell.", "The remaining notes are on the crystal's structure and ground state.", "Ho is calculated as trivalent, with its 4f electrons held in the core, so their moment and levels are left out. Its PAW file is pslibrary's, regenerated with an added f projector that was set by agreement with VASP.", "The gap in r²SCAN is usually too narrow, but the 4f levels that are left out, above all Pr's and Tb's, can really lie inside a wide gap, and make the real one narrower still."], "structure": {"cell": {"a": 4.076, "b": 13.5, "c": 10.237}, "sites": [["Li", "4c", 0, 0.4705, 0.25], ["Ba", "4c", 0, 0.7446, 0.25], ["Ho", "4a", 0, 0, 0], ["S", "4c", 0, 0.0653, 0.25], ["S", "8f", 0, 0.3704, 0.0599]], "relaxed_in": "r²SCAN", "starting_structure": "a calculated one from the Open Quantum Materials Database"}, "values": {"refractive_index_at_long_wavelengths": 2.25, "electronic_permittivity": 5.07, "refractive_index_at_589_nm": 2.35, "refractive_index_at_589_nm_by_polarisation": {"along a": 2.39, "along b": 2.32, "along c": 2.34}, "birefringence_at_long_wavelengths": 0.054, "birefringence_at_589_nm": 0.07, "abbe_number": 16, "onset_of_direct_absorption_at_1_per_μm_eV": 3.25, "onset_above_band_gap_eV": 0.53, "onset_of_direct_absorption_at_10_per_μm_eV": 4.33, "direct_absorption_at_589_nm_per_μm": 0, "efficiency_of_an_ideal_solar_cell_0.5_μm_thick_by_direct_absorption_percent": 2.3}, "ground_state": {"method": "r²SCAN", "program": "our DFT code", "energy_above_hull_meV_per_atom": 0, "magnetic_order_without_4f_moments": "none"}, "notes_on_the_results": {"notes": ["Every transition is moved up by 0.52 eV, which makes the least direct gap 2.90 eV, as in HSE06. The band gap in HSE06 is 2.72 eV, and without phonons nothing is absorbed between the two.", "The transition across r²SCAN's least direct gap, at the zone-boundary point k = (0, 1, 0), is weak: its Kane energy 2|p|²/m is 0.12 eV, as a mean over polarisations (0.00 along a, 0.00 along b and 0.35 along c). The first transition at that point whose mean Kane energy is 1 eV or more lies 0.78 eV higher.", "Direct absorption that is under 1 per μm, but can still matter in a thick piece, begins at the least direct gap of 2.90 eV.", "Some polarisation reaches 1 per μm at 3.22 eV, and at 3.54 eV all of them do, a spread of 0.32 eV. By axis, it is first reached at 3.22 eV along a, 3.54 eV along b and 3.40 eV along c.", "Up to 10 eV, the mean ε₂, smoothed by 0.1 eV, has peaks of 8.1 at 5.3 eV and 8.7 at 7.0 eV.", "Sunlight (AM1.5G) offers 3.8 mA/cm² above the band gap of 2.72 eV, of which a film 500 nm thick on a mirror, with no reflection at its front, absorbs 1.1 by direct transitions. With only the radiative loss of a perfect absorber with that gap, a film's efficiency would be 2.3%.", "The remaining notes are on the crystal's structure and ground state.", "The crystal's relaxation began in space group Pnma with 24 atoms in the primitive cell, and ended within 0.03 Å of the higher symmetry of space group Cmcm."]}, "run_times": {"this_property": ["Our DFT code, HSE06 single point with band energies (12 atoms, 48 k-points, bands at 1 k-point): 1.9 min on 16 vCPUs (Intel Xeon).", "Our DFT code, r²SCAN single point with independent-particle optics (12 atoms, 81 k-points, 115 bands, k·p interpolation between the k-points): 87 s on 4 vCPUs (Intel Xeon).", "Our DFT code, r²SCAN single point with independent-particle optics (12 atoms, 81 k-points, 1 k-point for the optics, 41 empty bands): 26 s on 4 vCPUs (Intel Xeon).", "Together these used 37 vCPU-minutes."]}}